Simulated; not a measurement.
{"formula": "Pd2Pt2Cu", "space_group": "R-3m", "property": "relaxed structure and formation energy", "method": {"name": "r²SCAN", "program": "dft", "known_error": "On alloys and other crystals with few anions or none in our tests, it missed measured formation enthalpies by 0.05 eV per atom and volumes by 1.5% on average. Its competing phases and elements may have used any of our builds. Put on one zero, their energies agreed within 0.13 meV per atom in nine of ten, but about one magnetic run in fifty ended in another state."}, "notes": ["A learned potential took the relaxation's first steps, and DFT finished it. No distortion of lower symmetry was looked for, except any that an order of spins or orbitals brings, so the crystal may be unstable against one.", "The values with spin–orbit coupling rest on a further run, with no atom moved. All the others leave it out.", "The hull is built from a list of measured and predicted phases of these elements, in the same method. Most of those were relaxed by a learned potential and then loosely by DFT, which in a few left the potential's cell as it was.", "In our tests the cohesive energies of 22 transition metals missed by 0.4 eV per atom on average, and a compound carries its elements' errors in proportion.", "The states at the Fermi level are averaged over about 0.1 eV.", "The formation energy is relative to fcc Pd (ferromagnetic in r²SCAN, unlike the real metal; the moments lower that metal by about 10 meV per Pd atom), fcc Pt and fcc Cu.", "Our list of phases has no other structure of this formula, so none was compared."], "values": {"formation_energy_eV_per_atom": -0.004, "energy_above_hull_meV_per_atom": 96, "cohesive_energy_eV_per_atom": 4.69, "band_gap_eV": 0.0, "states_at_fermi_level_per_eV_per_atom": 1.16, "unenhanced_sommerfeld_coefficient_mJ_per_K2_per_mol_of_atoms": 2.73, "density_g_per_cm3": 15.12, "volume_Å3_per_atom": 14.64, "magnetic_order": "none", "formation_energy_with_spin_orbit_eV_per_atom": -0.003, "band_gap_with_spin_orbit_eV": 0.0, "states_at_fermi_level_with_spin_orbit_per_eV_per_atom": 1.18, "dimensions_of_bonding": 3, "is_polar": false, "nearest_neighbours_Å": {"Pt–Cu": 2.54, "Pd–Cu": 2.66}, "neighbours": {"Pd": "3 Cu at 2.66 Å, 7 Pt (1 at 2.71, 3 at 2.73 and 3 at 3.05 Å) and 4 Pd (1 at 2.75 and 3 at 3.03 Å)", "Pt": "1 Cu at 2.54 Å, 3 Pt at 2.61 Å and 7 Pd (1 at 2.71, 3 at 2.73 and 3 at 3.05 Å)", "Cu": "2 Pt at 2.54 Å and 6 Pd at 2.66 Å"}, "lowest_mixture_of_other_formulas": [{"formula": "PdPt2Cu", "space_group": "Imma", "share_of_atoms": 0.6, "formation_energy_eV_per_atom": -0.122, "structure_is_by_analogy": true}, {"formula": "Pd5Pt2Cu", "space_group": "Immm", "share_of_atoms": 0.4, "formation_energy_eV_per_atom": -0.067, "structure_is_by_analogy": true}], "energy_above_that_mixture_meV_per_atom": 96}, "structure": {"cell": {"a": 4.376, "c": 13.243}, "sites": [["Pd", "6c", 0, 0, 0.3962], ["Pt", "6c", 0, 0, 0.1917], ["Cu", "3a", 0, 0, 0]], "relaxed_in": "r²SCAN", "before_relaxation": {"source": "a calculated one from the Alexandria database", "space_group": "R-3m", "cell": {"a": 4.423, "c": 13.388}, "sites": [["Pd", "6c", 0, 0, 0.3967], ["Pt", "6c", 0, 0, 0.1916], ["Cu", "3a", 0, 0, 0]]}}, "notes_on_the_results": {"notes": ["No lower state came from starting with parallel or opposed spins."]}, "run_times": {"relaxation_and_ground_state": ["The learned potential PET-MAD, first guess at the structure, which DFT may not use (5 atoms): 18 s on 4 vCPUs (Intel Xeon).", "r²SCAN single point, 15 runs: from 8 s (5 atoms, 128 k-points, spin-polarised) to 43 s (10 atoms, 256 k-points, spin-polarised, light settings) on 4 vCPUs (Intel Xeon), summing to 4.3 min.", "r²SCAN single point, 2 runs (10 atoms, 224 k-points, spin-polarised, light settings): 8 to 9 s each on 16 vCPUs (AMD EPYC).", "r²SCAN relaxation (5 atoms, 675 k-points, 5 steps): 22 s on 4 vCPUs (Intel Xeon).", "r²SCAN relaxation (5 atoms, 11×11×11 k-mesh, 4 steps): 12 s on 16 vCPUs (Intel Xeon).", "r²SCAN single point with band energies (5 atoms, 675 k-points, bands at 292 k-points): 25 s on 4 vCPUs (Intel Xeon).", "r²SCAN single point with density of states (5 atoms, 245 k-points, 1,960-point k-mesh for the density of states): 13 s on 4 vCPUs (Intel Xeon).", "r²SCAN+SOC single point with density of states (5 atoms, 245 k-points, 1,960-point k-mesh for the density of states): 16 s on 16 vCPUs (Intel Xeon).", "Together these used 35 vCPU-minutes."]}}